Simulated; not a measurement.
{"formula": "Pb2(C2O4)Cl2", "space_group": "C2/m", "property": "Seebeck coefficient against doping and temperature", "of": {"carriers": "holes"}, "method": {"name": "Boltzmann equation at a constant relaxation time, on HSE06's bands with spin–orbit coupling", "program": "The DFT code and BoltzTraP2 26.3.1", "known_error": "In our only tests with gaps over 1 eV in r²SCAN, on three oxides and TiCoSb, whose gaps reach 2.2 eV, it fell short of all 14 measured coefficients, typically by a third. Our tests had bands that were fitted to HSE06's levels at fewer k-points. Our checks add no k-points between the lines that a note describes, so a value can occasionally be off by several times what they show, above all where many bands cross near an edge, as in a supercell."}, "notes": ["Each mass is that of one parabolic band with as many holes and the same conductivity or Seebeck coefficient.", "The values without an axis are for grains of all orientations side by side. In so low a symmetry the axes are the conductivity's principal ones, which are found anew at each doping and temperature.", "While one sign of carrier conducts, the coefficient depends on how the relaxation time changes with energy, and not on its length. The second set of values has scattering in proportion to the density of states, which in doped crystals missed measurements by more, nearly always falling short, and sometimes had the wrong sign.", "Doping only moves the Fermi level in the static crystal's bands, which is crude at 10²¹ per cm³. Phonon drag and polarons are left out, and whether the crystal can be so doped or so heated isn't calculated.", "The remaining notes are on the crystal's structure and ground state.", "The gap in r²SCAN is typically 20 to 30% too narrow, by our tests."], "caution": "Some of these results are doubtful; see the notes after them.", "structure": {"cell": {"a": 5.933, "b": 5.902, "c": 9.474, "beta": 95.64}, "sites": [["Pb", "4i", 0.2332, 0, 0.2758], ["C", "4g", 0, 0.3686, 0], ["O", "8j", 0.057, 0.2708, 0.8914], ["Cl", "4i", 0.2718, 0, 0.6164]], "relaxed_in": "r²SCAN", "starting_structure": "a calculated one from the Materials Project"}, "values": {"net_doping_per_cm3": [1e+18, 1e+19, 1e+20, 1e+21], "seebeck_coefficient_microvolt_per_K": {"300 K": [683, 485, 291, 128], "600 K": [775, 576, 379, 188], "900 K": [812, 614, 416, 219]}, "seebeck_coefficient_with_scattering_by_density_of_states_microvolt_per_K": {"300 K": [617, 419, 227, 86], "600 K": [724, 526, 330, 151], "900 K": [779, 580, 383, 193]}, "seebeck_coefficient_by_axis_microvolt_per_K": {"best conducting": {"300 K": [667, 469, 275, null], "600 K": [770, 572, 375, 189], "900 K": [814, 616, 418, 223]}, "second": {"300 K": [699, 501, 306, null], "600 K": [768, 570, 372, 175], "900 K": [797, 598, 400, 201]}, "third": {"300 K": [704, 506, 314, 161], "600 K": [813, 615, 418, 226], "900 K": [849, 650, 452, 254]}}, "conductivity_over_relaxation_time_1e18_per_ohm_m_s": {"300 K": [0.018, 0.18, 1.8, 15], "600 K": [0.014, 0.14, 1.4, 13], "900 K": [0.012, 0.12, 1.2, 12]}, "conductivity_over_relaxation_time_by_axis_1e18_per_ohm_m_s": {"best conducting": {"300 K": [0.028, 0.28, 2.7, 20], "600 K": [0.02, 0.2, 2.0, 18], "900 K": [0.017, 0.17, 1.7, 16]}, "second": {"300 K": [0.021, 0.21, 2.1, 20], "600 K": [0.018, 0.18, 1.8, 16], "900 K": [0.014, 0.14, 1.4, 13]}, "third": {"300 K": [0.005, 0.049, 0.49, 4.7], "600 K": [0.0051, 0.051, 0.51, 5.2], "900 K": [0.0052, 0.052, 0.52, 5.3]}}, "fermi_level_below_the_valence_band_top_eV": {"300 K": [-0.14, -0.08, -0.02, 0.06], "600 K": [-0.34, -0.23, -0.1, 0.03], "900 K": [-0.57, -0.39, -0.21, -0.02]}, "conductivity_mass_in_electron_masses": {"300 K": [1.6, 1.6, 1.6, 1.9], "600 K": [2.0, 2.0, 2.0, 2.1], "900 K": [2.3, 2.3, 2.3, 2.4]}, "seebeck_mass_in_electron_masses": {"300 K": [4.3, 4.4, 4.4, 4.9], "600 K": [4.4, 4.4, 4.4, 4.3], "900 K": [3.9, 3.9, 3.9, 3.8]}, "highest_power_factor_over_relaxation_time_1e10_W_per_m_K2_s": {"300 K": 24, "600 K": 47, "900 K": 55}, "doping_at_that_power_factor_per_cm3": {"300 K": 1e+21, "600 K": 1e+21, "900 K": 1e+21}, "seebeck_coefficient_at_that_power_factor_microvolt_per_K": {"300 K": 130, "600 K": 188, "900 K": 219}, "gap_of_these_bands_eV": 4.06}, "ground_state": {"method": "r²SCAN", "program": "dft", "energy_above_hull_meV_per_atom": 49, "magnetic_order": "none"}, "notes_on_the_results": {"notes": ["HSE06's levels were calculated at every k-point. A rough fit to them, from r²SCAN's bands, served only to choose the first of those k-points.", "The bands have a gap of 4.06 eV, against a gap of 3.19 eV in r²SCAN with spin–orbit coupling.", "Within 0.3 eV of their top, the valence bands have maxima at a point near k = (0.49, 0.42, −0.56) (4 valleys). Here k is in the reciprocal axes of the conventional cell. Valleys with a barrier of under 15 meV between them count as one. Where two bands cross, the interpolation can make the crossing look like a valley.", "The sums count the calculated bands' states within 1.2 eV of the band edges, with BoltzTraP2's limit on the Fermi function's argument (fd._FD_XMAX) set to 60. For the second set, our script finds the mean squared velocity at each energy in bins of 0.005 meV, on up to eight randomly shifted k-meshes.", "BoltzTraP2 interpolated the bands from 2,140 k-points that symmetry leaves distinct, and misses further points near the edges by about 1 meV. The crystal's lattice planes lie up to 9.4 Å apart, so each k-point near a band edge was put on a line of 16 across the zone, at right angles to those planes. As a check, the sums were repeated with lines of half as many, and with a Fourier series that is smoother from one line to the next, each time with other random shifts. That changes the given tables of Seebeck coefficients and conductivities by 2% or less, with a coefficient's size taken as at least 86 μV/K and at most 500. Any that it changes by over 5%, or doesn't give, is null, as is an axis's coefficient wherever its conductivity is. So is any mass or power factor that rests on one, or itself changes by over 10%, or whose best doping isn't settled.", "The highest power factor is sought among the dopings of 10¹⁷ to 10²¹ per cm³ that give the coefficient the carriers' own sign, and leave the Fermi level within 0.5 eV of the gap. At 600 and 900 K it is still rising at one of those limits."]}, "run_times": {"this_property": ["r²SCAN+SOC single point with band energies, 6 runs (10 atoms, 64 k-points): from 6 s (bands at 12 k-points) to 25 s (bands at 152 k-points) on 16 vCPUs (AMD EPYC), summing to 1.7 min.", "Gaussian-process model of a hybrid's correction to the bands, 4 runs: 1 to 4 s each on 4 vCPUs (Intel Xeon), summing to 8 s.", "HSE06+SOC single point with band energies, 3 runs (10 atoms, 30 k-points, light settings): from 52 s (bands at 20 k-points) to 60 s (bands at 26 k-points) on 16 vCPUs (AMD EPYC), summing to 2.9 min.", "HSE06+SOC single point with band energies, 11 runs (10 atoms, 30 k-points, light settings): from 46 s (bands at 10 k-points) to 35 min (bands at 238 k-points) on 16 vCPUs (Intel Xeon), summing to 2.3 h.", "BoltzTraP2, band interpolation and Boltzmann transport, 3 runs (10 atoms, 8 bands): from 25 s (1,076 irreducible k-points) to 51 s (2,140 irreducible k-points) on 4 vCPUs (AMD EPYC), summing to 1.9 min.", "BoltzTraP2, band interpolation and search for valleys (10 atoms, 8 bands, 442 irreducible k-points): 4 s on 4 vCPUs (AMD EPYC).", "Together these used 38 vCPU-hours."]}}